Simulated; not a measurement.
{"formula": "TlAgSr2Br6", "space_group": "R3", "property": "refractive index and optical absorption", "method": {"name": "r²SCAN+rVV10 by independent particles, moved to HSE06's gap, without excitons, local fields, phonons or spin–orbit coupling", "program": "dft", "known_error": "In our tests on 54 crystals with direct gaps over 1.2 eV, it missed the refractive index measured below the gap by 3% on average, while Abbe numbers were about a quarter too high, and absorption near the edge was often only half the measured."}, "notes": ["If p, d or f levels of Tl form a band edge, spin–orbit coupling mixes them, which can brighten a weak or forbidden transition, though not one that parity forbids, and can shrink the spread between polarisations.", "The onsets share the error of HSE06's gap. In our tests on ten halides of Tl or Pb, HSE06 without spin–orbit coupling missed the measured gap by 0.3 eV on average, either way.", "In our tests on five halides of Tl or Pb, HSE06's gap with the coupling was 0.4 to 1.0 eV narrower than the measured one.", "Coordinates of k are in the reciprocal axes of the conventional cell.", "The remaining notes are on the crystal's structure and ground state.", "r²SCAN+rVV10 puts Cu's and Ag's filled d levels too high, so such a compound's gap is typically 1 to 2 eV too narrow, and can close.", "With spin–orbit coupling a gap in r²SCAN+rVV10 is usually too narrow, so it needn't be nearer the real one than the gap without."], "caution": "Some of these results are doubtful; see the notes after them.", "values": {"refractive_index_at_long_wavelengths": 1.86, "electronic_permittivity": 3.48, "refractive_index_at_589_nm": 1.91, "refractive_index_at_589_nm_by_polarisation": {"across c": 1.92, "along c": 1.9}, "birefringence_at_long_wavelengths": 0.016, "birefringence_at_589_nm": 0.017, "abbe_number": 24, "onset_of_direct_absorption_at_1_per_μm_eV": 4.53, "onset_above_band_gap_eV": 0.29, "onset_of_direct_absorption_at_10_per_μm_eV": 4.74, "direct_absorption_at_589_nm_per_μm": 0, "efficiency_of_an_ideal_solar_cell_0.5_μm_thick_by_direct_absorption_percent": 0.0}, "structure": {"cell": {"a": 7.659, "c": 20.608}, "sites": [["Tl", "3a", 0, 0, 0], ["Ag", "3a", 0, 0, 0.4863], ["Sr", "3a", 0, 0, 0.2913], ["Sr", "3a", 0, 0, 0.8024], ["Br", "9b", 0.0148, 0.3321, 0.555], ["Br", "9b", 0.0262, 0.6327, 0.0593]], "relaxed_in": "r²SCAN+rVV10", "starting_structure": "a calculated one from the Alexandria database"}, "ground_state": {"method": "r²SCAN+rVV10", "program": "dft", "energy_above_hull_meV_per_atom": 81, "magnetic_order": "none"}, "notes_on_the_results": {"notes": ["Every transition is moved up by 0.64 eV, which makes the least direct gap 4.53 eV, as in HSE06. The band gap in HSE06 is 4.24 eV, and without phonons nothing is absorbed between the two.", "The transition across r²SCAN+rVV10's least direct gap, at a point near k = (0.01, 0.11, 1.49), is weak: its Kane energy 2|p|²/m is 0.65 eV, as a mean over polarisations (0.07 across c and 1.8 along c). The first transition at that point whose mean Kane energy is 1 eV or more lies 1.15 eV higher.", "Some polarisation reaches 1 per μm at 4.53 eV, and at 4.64 eV all of them do, a spread of 0.11 eV. By axis, it is first reached at 4.64 eV across c and 4.53 eV along c.", "Up to 12 eV, the mean ε₂, smoothed by 0.1 eV, has peaks of 4.7 at 8.0 eV and 3.9 at 9.8 eV.", "Spin–orbit coupling, which is left out, narrows the least direct gap by 0.21 eV, and may move the onsets by as much."]}, "run_times": {"this_property": ["HSE06 single point with band energies (10 atoms, 16 k-points, bands at 5 k-points): 30 s on 16 vCPUs (Intel Xeon).", "r²SCAN+rVV10 single point with independent-particle optics (10 atoms, 4×4×4 k-mesh, 117 bands, k·p interpolation between the k-points): 64 s on 4 vCPUs (Intel Xeon).", "r²SCAN+rVV10 single point with independent-particle optics (10 atoms, 4×4×4 k-mesh, 1 k-point for the optics, 39 empty bands): 69 s on 4 vCPUs (Intel Xeon).", "Together these used 17 vCPU-minutes."]}}